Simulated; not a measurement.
{"formula": "Hf4RhZn", "space_group": "P4/mmm", "property": "orbital make-up of the electronic states", "method": {"name": "r²SCAN, with Löwdin's projections of the states", "program": "our DFT code", "known_error": "In our tests on 61 crystals, our DFT code and VASP agreed within 0.05 eV on a centre and 1 point on a share nine times in ten, but another choice of orbitals often changes a share by 10 to 60% of itself, and typically moves a centre by 0.1 eV, or by 0.3 for an early metal's d and 0.7 for a metal's p."}, "notes": ["Our DFT code projects the states on free atoms' orbitals, made orthogonal by Löwdin's method, and our own script averages over energy, so counts and shares are approximate.", "A shell's centre is the mean energy of the middle 80% of its filled states, over all its element's atoms, and its marks are the means around their 10% and 90% points. Its count includes its share of the bonds, so a formally empty shell has one too.", "In our tests against measurement (in arXiv:1505.05245 and arXiv:2007.11150), r²SCAN put the d states of Zn and Cd 1.6 to 3.2 eV too high.", "Energies are from the Fermi level, and states are counted down to −12 eV, or −17 for Hf 5d and Zn 3d. A shell may have gaps between its marks, so its centre is a mean and needn't be a level. Weight in a distant band can pull a mark far out, and the centre too.", "Densities of states are of both spins, and are converged to about 5%, except beside narrow peaks and in dips. Those at the Fermi level are averaged over about 0.1 eV, so beside a steep edge they take in its tail.", "The rest of the states lies in shells that aren't named, such as most elements' outer s, or in no orbital, as between the atoms. Most metals' empty p shells aren't projected on, so their neighbours' counts and shares take in part of that weight.", "These states are calculated without spin–orbit coupling, which would split Hf 5d."], "values": {"filled_shells": {"Hf 5d": {"electrons_per_atom": 3.1, "centre_eV": -1.85, "lower_mark_eV": -4.3, "upper_mark_eV": -0.5}, "Rh 4d": {"electrons_per_atom": 8.3, "centre_eV": -3.13, "lower_mark_eV": -4.4, "upper_mark_eV": -1.4}, "Zn 3d": {"electrons_per_atom": 9.9, "centre_eV": -7.37, "lower_mark_eV": -7.5, "upper_mark_eV": -7.2}}, "states_at_the_fermi_level_per_eV_per_atom": 0.56, "mean_states_per_eV_per_atom_in_ranges_from_the_fermi_level": {"−1.5 to 0 eV": 0.93, "−0.3 to 0 eV": 0.62, "0 to 0.3 eV": 0.51, "0 to 1.5 eV": 0.59}, "shares_at_the_fermi_level_percent": {"Hf 5d": 63, "Rh 4d": 16, "the rest": 21}, "states_at_the_fermi_level_per_eV_per_atom_of_its_element": {"Hf 5d": 0.52, "Rh 4d": 0.52, "Zn 3d": 0.011}}, "structure": {"cell": {"a": 3.247, "c": 10.847}, "sites": [["Hf", "2g", 0, 0, 0.3379], ["Hf", "2h", 0.5, 0.5, 0.1516], ["Rh", "1a", 0, 0, 0], ["Zn", "1d", 0.5, 0.5, 0.5]], "relaxed_in": "r²SCAN", "starting_structure": "a guess, made by putting other elements into another crystal's structure, and relaxing or resizing it with learned potentials"}, "ground_state": {"method": "r²SCAN", "program": "our DFT code", "energy_above_hull_meV_per_atom": 0, "magnetic_order": "none"}, "notes_on_the_results": {"notes": ["Within 1.5 eV of the Fermi level the density of states, per eV and atom and averaged over about 0.1 eV, is highest (1.77) at −0.75 eV. It stays above half of that from −1.18 to −0.53 eV. Within 1.5 eV of the Fermi level it is lowest (0.47) at +1.05 eV."]}, "run_times": {"this_property": ["Our DFT code, r²SCAN single point with density of states (6 atoms, 484 k-points, 2,400-point k-mesh for the density of states): 49 s on 4 vCPUs (AMD EPYC)."]}}